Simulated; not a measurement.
{"formula": "MnSO4", "space_group": "Pmn2_1", "property": "lattice thermal conductivity", "of": {"temperature_K": 600}, "method": {"name": "the phonons' Boltzmann equation with three-phonon, four-phonon and isotope scattering but none by spins, and wave-like tunnelling between branches, on forces from r²SCAN+U", "program": "The DFT code, phono3py 4.13 and FourPhonon 1.3, with our own scripts for the force constants", "known_error": "In our test of r²SCAN near 300 K on 7 crystals with such strongly damped phonons, it was typically a factor of 1.4 from the measured value, and mostly too low. None of those was a metal or a magnet, or held hydrogen."}, "notes": ["The crystal is taken as perfectly ordered, and any mixing of its elements on one kind of site, as in a solid solution, would usually lower the conductivity, and greatly if their masses differ widely.", "The conductivity is a mean over directions, for the perfect lattice as it is at 0 K, whether or not that survives to this temperature.", "The force constants were fitted to the forces in 58 randomly displaced supercells, with Born charges found by perturbation theory with PBEsol+U, on the crystal as relaxed in that, with a U of 3.9 eV on Mn.", "The forces are those of the antiferromagnetic state that was calculated, at 0 K. Heat that the spins carry is left out, and so is their scattering of phonons. That scattering would lower the lattice's part, above all where the spins are disordered. In our test at 300 K, MnF₂, MnO and MnTe, and NiO and Fe₂O₃ with a U, came out at 0.7 to 1.4 times their measured conductivities, but Cr₂O₃ at 3.4 times.", "The strongest bonds set the cubic forces' share, which says little of a loosely held atom.", "The carriers' medians are weighted by the heat that each mode carries, and that of the free path needn't be the product of the other two. These medians follow whichever modes still carry the heat, so more scattering can raise them.", "Branches are counted from the lowest at each wavevector.", "The phonons' mesh has 847 wavevectors, and a listed mode's share of the heat is that of all its equivalent wavevectors together. The modes nearest Γ also stand for the longer waves that the mesh misses, so their shares, and those of the lowest frequencies, depend on the mesh. The four-phonon rates are sampled at random, so the lifetime and share of a mode that is scattered mostly that way can be far off.", "Tunnelling between branches is in the conductivity, and is left out of the shares of the heat and of the medians.", "An element's sites are numbered in the order in which the structure lists them.", "The heat capacity and the diffusivity too are the vibrations' alone.", "Wavevectors q are in the reciprocal axes of the conventional cell.", "The remaining notes are on the crystal's structure and ground state.", "In our tests on oxides of divalent Mn or Ni, the gap in r²SCAN with a U was mostly too narrow, by up to 1.8 eV.", "r²SCAN+U can choose the wrong magnetic order, or give one to a crystal that really has none."], "caution": "Some of these results are doubtful; see the notes after them.", "structure": {"cell": {"a": 6.218, "b": 4.739, "c": 4.711}, "sites": [["Mn", "2a", 0, 0.099, 0], ["S", "2a", 0, 0.6669, 0.4481], ["O", "2a", 0, 0.3694, 0.3668], ["O", "2a", 0, 0.6967, 0.7582], ["O", "4b", 0.1899, 0.8155, 0.3218]], "relaxed_in": "r²SCAN+U (U = 1.7 eV on Mn)", "starting_structure": "a calculated one from the Open Quantum Materials Database"}, "values": {"conductivity_W_per_m_K": 1.6, "conductivity_by_axis_W_per_m_K": {"a": 1.7, "b": 1.5, "c": 1.7}, "isotopically_pure_conductivity_W_per_m_K": 1.6, "conductivity_in_100_nm_grains_W_per_m_K": 1.5, "conductivity_by_axis_within_one_100_nm_grain_W_per_m_K": {"a": 1.5, "b": 1.4, "c": 1.5}, "frequency_below_which_heat_is_carried_in_100_nm_grains_cm-1": {"50%": 71, "90%": 217}, "percent_of_heat_by_the_lowest_three_branches_in_100_nm_grains": 69, "lattice_thermal_diffusivity_mm2_per_s": 0.53, "isochoric_heat_capacity_MJ_per_m3_K": 3.08, "heat_carriers": {"median_free_path_nm": 6.2, "median_speed_km_per_s": 2.8, "median_lifetime_ps": 2.1, "percent_of_heat_capacity_that_carries_half_the_heat": 0.78}, "frequency_below_which_heat_is_carried_cm-1": {"50%": 65, "90%": 197}, "percent_of_heat_by_frequency_cm-1": {"0 to 50": 37, "50 to 100": 33, "100 to 150": 15, "150 to 200": 5, "200 to 250": 3, "250 to 300": 2, "over 300": 5}, "percent_of_heat_by_branch": {"1": 22, "2": 23, "3": 28, "4": 5, "5": 5, "6": 2, "7 to 36": 16}, "modes_that_carry_the_most_heat": [{"branch": 3, "at": "q = (0, 0, 1/11)", "equivalent_wavevectors": 2, "frequency_cm-1": 37, "speed_km_per_s": 5.6, "lifetime_ps": 12, "percent_of_heat": 3.9}, {"branch": 3, "at": "q = (1/7, 1/11, 0)", "equivalent_wavevectors": 4, "frequency_cm-1": 59, "speed_km_per_s": 5.5, "lifetime_ps": 4.6, "percent_of_heat": 2.8}, {"branch": 2, "at": "q = (0, 1/11, 1/11)", "equivalent_wavevectors": 4, "frequency_cm-1": 29, "speed_km_per_s": 3.1, "lifetime_ps": 15, "percent_of_heat": 2.7}, {"branch": 3, "at": "q = (1/7, 0, 1/11)", "equivalent_wavevectors": 4, "frequency_cm-1": 60, "speed_km_per_s": 5.7, "lifetime_ps": 4.1, "percent_of_heat": 2.7}, {"branch": 1, "at": "q = (0, 1/11, 0)", "equivalent_wavevectors": 2, "frequency_cm-1": 19, "speed_km_per_s": 2.9, "lifetime_ps": 26, "percent_of_heat": 2.3}, {"branch": 3, "at": "q = (1/7, 1/11, 1/11)", "equivalent_wavevectors": 8, "frequency_cm-1": 66, "speed_km_per_s": 4.9, "lifetime_ps": 2.7, "percent_of_heat": 2.3}, {"branch": 2, "at": "q = (1/7, 0, 0)", "equivalent_wavevectors": 2, "frequency_cm-1": 23, "speed_km_per_s": 2.9, "lifetime_ps": 20, "percent_of_heat": 2.3}, {"branch": 3, "at": "q = (0, 1/11, 0)", "equivalent_wavevectors": 2, "frequency_cm-1": 35, "speed_km_per_s": 5.3, "lifetime_ps": 7.8, "percent_of_heat": 2.3}], "heat_capacity_weighted_anharmonic_linewidth_percent_of_frequency": 6.4, "that_linewidth_without_four_phonon_scattering_percent": 3.8, "cubic_forces_at_classical_thermal_displacements_percent_of_harmonic": 19, "four_phonon_percent_of_heat_carrying_phonons_scattering": 22, "tunnelling_percent_of_conductivity": 30}, "ground_state": {"method": "r²SCAN+U", "program": "dft", "energy_above_hull_meV_per_atom": 11, "magnetic_order": "antiferromagnetic"}, "notes_on_the_results": {"notes": ["The conductivity would be 26% higher without four-phonon scattering, and unchanged in the relaxation-time approximation.", "Our own correction for the longest sound waves, which phono3py's mesh samples poorly, gives 10% of the conductivity.", "The grains' walls are taken to scatter every phonon. The conductivity in grains includes 0.49 W/(m K) of tunnelling, which was calculated again with the walls' scattering added to the modes' widths. The values by axis within one grain include tunnelling.", "Tunnelling isn't calculated again for the mean values without four-phonon scattering and with one isotope of each element, but is held at 0.49 W/(m K).", "By the fitted force constants, the lowest optical mode at Γ is 106 cm⁻¹, moving the atoms mostly along a, with 53% of its kinetic energy on Mn, 34% on O (31% on O3) and 13% on S; and the lowest mode of the waves that double the cell, at q = (1/2, 1/2, 0), is 65 cm⁻¹, with 45% of its kinetic energy on Mn, 38% on O (21% on O3 and 15% on O2) and 17% on S. A mode can be low because its atoms are heavy, so these shares needn't show which atom is held most loosely.", "At 600 K its phonons are strongly damped. Heat then also shifts their frequencies, which is left out, and can change the value by a third or more.", "A separate calculation of its harmonic spectrum, by frozen waves, found no imaginary mode at its own wavevectors.", "The remaining notes are on the crystal's structure and ground state.", "The crystal lies 11 meV per atom above another structure of this formula, a measured one (COD 1538523) in space group Cmcm."]}, "run_times": {"this_property": ["Drawing of randomly displaced supercells: 2 s on 4 vCPUs (Intel Xeon).", "r²SCAN+U single point, 62 runs (spin-polarised): from 17 s (72 atoms, 2×2×2 k-mesh) to 82 s (120 atoms, 6 k-points) on 16 vCPUs (Intel Xeon), summing to 39 min.", "PBEsol+U single point (24 atoms, 36 k-points, spin-polarised): 20 s on 4 vCPUs (Intel Xeon).", "PBEsol+U single point (24 atoms, 140 k-points, spin-polarised): 25 s on 16 vCPUs (Intel Xeon).", "PBEsol+U relaxation (24 atoms, 36 k-points, spin-polarised, 7 steps): 13 s on 16 vCPUs (Intel Xeon).", "PBEsol+U single point with band energies, 3 runs (24 atoms, 140 k-points, spin-polarised): from 23 s (bands at 10 k-points) to 81 s (bands at 73 k-points) on 16 vCPUs (Intel Xeon), summing to 2.7 min.", "PBEsol+U DFPT permittivity and Born charges with their ground state (24 atoms, 36 k-points, further k-points of its own for the field's response, spin-polarised): 34 s on 16 vCPUs (Intel Xeon).", "phono3py and FourPhonon, phonon Boltzmann transport with three-phonon scattering and randomly sampled four-phonon processes, after a fit of force constants to given forces (12 atoms, 847 three-phonon q-points): 4.9 min on 16 vCPUs (AMD EPYC).", "Together these used 13 vCPU-hours."]}}